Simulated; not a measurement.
{"formula": "Cu2ScInO4", "space_group": "P-3m1", "property": "Bader charges", "method": {"name": "r²SCAN, with Bader's analysis of the density", "program": "our DFT code", "known_error": "In our tests on over 100 crystals, our DFT code's and VASP's mean charges of an element differed by 0.01 e in the median, and by about 0.3 e at most, in perchlorates, where our DFT code's match a calculation with all the electrons."}, "notes": ["Sites are numbered by element in the order of the structure's list, and are given only where an element's atoms differ by 0.05 e or more.", "A Bader charge is not an oxidation state: in a salt it's usually smaller, and in an alloy it also counts how the atoms share the space.", "Our own script averages the atoms' charges, and gives any maximum of the density on a bond between two like atoms of a non-metal or metalloid to those atoms.", "The remaining notes are on the crystal's structure and ground state.", "r²SCAN binds monovalent Cu in oxides too weakly against divalent Cu and the metal, by about 0.1 eV for each Cu atom in our test against measurement. So it makes Cu₂O unstable against CuO and Cu, though the real one is stable.", "r²SCAN puts Cu's and Ag's filled d levels too high, so such a compound's gap is typically 0.8 to 1.5 eV too narrow, and can close."], "values": {"mean_charges_e": {"Cu": 0.58, "Sc": 2.1, "In": 1.96, "O": -1.3}, "charges_of_unlike_sites_e": {"O1": -1.34, "O2": -1.27}, "mean_basin_volumes_Å3": {"Cu": 16.8, "Sc": 8.6, "In": 11.5, "O": 13.0}}, "structure": {"cell": {"a": 3.26, "c": 11.46}, "sites": [["Cu", "2d", "1/3", "2/3", 0.2455], ["Sc", "1a", 0, 0, 0], ["In", "1b", 0, 0, 0.5], ["O", "2d", "1/3", "2/3", 0.0871], ["O", "2d", "1/3", "2/3", 0.4056]], "relaxed_in": "r²SCAN", "starting_structure": "a calculated one from the Open Quantum Materials Database"}, "ground_state": {"method": "r²SCAN", "program": "our DFT code", "energy_above_hull_meV_per_atom": 19, "magnetic_order": "none"}, "run_times": {"this_property": ["Our DFT code, r²SCAN single point with Bader charges (8 atoms, 450 k-points): 12 s on 4 vCPUs (AMD EPYC)."]}}